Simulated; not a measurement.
{"formula": "Sc2AlN", "space_group": "C2/c", "property": "Bader charges", "method": {"name": "r²SCAN, with Bader's analysis of the density", "program": "our DFT code", "known_error": "In our tests on over 100 crystals, our DFT code's and VASP's mean charges of an element differed by 0.01 e in the median, and by about 0.3 e at most, in perchlorates, where our DFT code's match a calculation with all the electrons."}, "notes": ["A Bader charge is not an oxidation state: in a salt it's usually smaller, and in an alloy it also counts how the atoms share the space.", "Our own script averages the atoms' charges, and gives any maximum of the density on a bond between two like atoms of a non-metal or metalloid to those atoms.", "Electrons between the atoms, as in an electride, count as an atom's unless the density has a maximum there."], "structure": {"cell": {"a": 9.639, "b": 5.562, "c": 14.801, "beta": 102.63}, "sites": [["Sc", "8f", 0.0511, 0.0827, 0.9067], ["Sc", "8f", 0.1105, 0.4149, 0.0813], ["Sc", "8f", 0.2236, 0.4176, 0.4187], ["Al", "4e", 0, 0.49, 0.25], ["Al", "8f", 0.2131, 0.1296, 0.2499], ["N", "4c", 0.25, 0.25, 0], ["N", "8f", 0.0814, 0.2441, 0.5001]], "relaxed_in": "r²SCAN", "starting_structure": "a calculated one from the Open Quantum Materials Database"}, "values": {"mean_charges_e": {"Sc": 1.58, "Al": -1.19, "N": -1.98}, "mean_basin_volumes_Å3": {"Sc": 11.0, "Al": 28.1, "N": 14.5}}, "ground_state": {"method": "r²SCAN", "program": "our DFT code", "energy_above_hull_meV_per_atom": 116, "magnetic_order": "none"}, "run_times": {"this_property": ["Our DFT code, r²SCAN single point with Bader charges (24 atoms, 243 k-points): 24 s on 16 vCPUs (AMD EPYC)."]}}